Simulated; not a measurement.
{"formula": "Ca3P4", "space_group": "Fdd2", "property": "Seebeck coefficient against doping and temperature", "of": {"carriers": "electrons"}, "method": {"name": "Boltzmann equation at a constant relaxation time, on r²SCAN's bands with spin–orbit coupling", "program": "The DFT code and BoltzTraP2 26.3.1", "known_error": "In our only tests with gaps over 1 eV in r²SCAN, on three oxides and TiCoSb, whose gaps reach 2.2 eV, it fell short of all 14 measured coefficients, typically by a third. Our checks add no k-points between the lines that a note describes, so a value can occasionally be off by several times what they show, above all where many bands cross near an edge, as in a supercell."}, "notes": ["Each mass is that of one parabolic band with as many electrons and the same conductivity or Seebeck coefficient. Those are of the electrons alone, and count the undoped crystal's own among them.", "The values without an axis are for grains of all orientations side by side.", "While one sign of carrier conducts, the coefficient depends on how the relaxation time changes with energy, and not on its length. The second set of values has scattering in proportion to the density of states, which in doped crystals missed measurements by more, nearly always falling short, and sometimes had the wrong sign.", "The highest power factor is sought among the dopings of 10¹⁷ to 10²¹ per cm³ that give the coefficient the carriers' own sign, and leave the Fermi level within 0.5 eV of the gap.", "Doping only moves the Fermi level in the static crystal's bands, which is crude at 10²¹ per cm³. Phonon drag and polarons are left out, and whether the crystal can be so doped or so heated isn't calculated."], "caution": "Some of these results are doubtful; see the notes after them.", "values": {"net_doping_per_cm3": [1e+18, 1e+19, 1e+20, 1e+21], "seebeck_coefficient_microvolt_per_K": {"300 K": [-571, -374, -185, -49], "600 K": [-655, -457, -262, -90], "900 K": [-581, -500, -305, -120]}, "seebeck_coefficient_with_scattering_by_density_of_states_microvolt_per_K": {"300 K": [-510, -315, -141, -21], "600 K": [-604, -406, -214, -51], "900 K": [-593, -454, -259, -80]}, "seebeck_coefficient_by_axis_microvolt_per_K": {"a": {"300 K": [-590, -392, -196, -21], "600 K": [-646, -447, -249, -54], "900 K": [-455, -476, -281, -88]}, "b": {"300 K": [-568, -372, -185, -55], "600 K": [-658, -460, -266, -95], "900 K": [-632, -504, -308, -120]}, "c": {"300 K": [-566, -369, -182, -52], "600 K": [-654, -456, -262, -96], "900 K": [-575, -504, -310, -129]}}, "conductivity_over_relaxation_time_1e18_per_ohm_m_s": {"300 K": [0.045, 0.44, 4.3, 33], "600 K": [0.038, 0.38, 3.7, 30], "900 K": [0.043, 0.33, 3.2, 26]}, "conductivity_over_relaxation_time_by_axis_1e18_per_ohm_m_s": {"a": {"300 K": [0.019, 0.19, 2.0, 14], "600 K": [0.017, 0.17, 1.7, 11], "900 K": [0.019, 0.14, 1.3, 9.2]}, "b": {"300 K": [0.057, 0.57, 5.4, 43], "600 K": [0.049, 0.49, 4.8, 40], "900 K": [0.055, 0.43, 4.2, 36]}, "c": {"300 K": [0.058, 0.57, 5.5, 40], "600 K": [0.048, 0.48, 4.7, 38], "900 K": [0.056, 0.42, 4.1, 34]}}, "undoped_seebeck_coefficient_microvolt_per_K": {"600 K": -511, "900 K": -347}, "undoped_seebeck_coefficient_with_scattering_by_density_of_states_microvolt_per_K": {"600 K": -783, "900 K": -516}, "undoped_seebeck_coefficient_by_axis_microvolt_per_K": {"a": {"600 K": -218, "900 K": null}, "b": {"600 K": -728, "900 K": -522}, "c": {"600 K": -442, "900 K": -319}}, "undoped_conductivity_over_relaxation_time_1e18_per_ohm_m_s": {"600 K": 0.00045, "900 K": 0.024}, "undoped_conductivity_over_relaxation_time_by_axis_1e18_per_ohm_m_s": {"a": {"600 K": 0.00024, "900 K": 0.013}, "b": {"600 K": 0.00051, "900 K": 0.028}, "c": {"600 K": 0.0006, "900 K": 0.032}}, "undoped_carriers_of_each_sign_per_cm3": {"600 K": 8900000000000000.0, "900 K": 5.5e+17}, "fermi_level_above_the_conduction_band_bottom_eV": {"300 K": [-0.1, -0.04, 0.03, 0.18], "600 K": [-0.27, -0.15, -0.02, 0.17], "900 K": [-0.44, -0.28, -0.09, 0.14]}, "conductivity_mass_in_electron_masses": {"300 K": [0.63, 0.63, 0.66, 0.87], "600 K": [0.74, 0.74, 0.76, 0.95], "900 K": [0.87, 0.87, 0.88, 1.1]}, "seebeck_mass_in_electron_masses": {"300 K": [1.8, 1.8, 1.8, 1.6], "600 K": [1.7, 1.7, 1.7, 1.6], "900 K": [1.7, 1.7, 1.6, 1.5]}, "highest_power_factor_over_relaxation_time_1e10_W_per_m_K2_s": {"300 K": 15, "600 K": 32, "900 K": 44}, "doping_at_that_power_factor_per_cm3": {"300 K": 2e+20, "600 K": 3e+20, "900 K": 5e+20}, "seebeck_coefficient_at_that_power_factor_microvolt_per_K": {"300 K": -151, "600 K": -164, "900 K": -176}, "gap_of_these_bands_eV": 1.09}, "structure": {"cell": {"a": 13.7, "b": 16.463, "c": 5.55}, "sites": [["Ca", "8a", 0, 0, 0], ["Ca", "16b", 0, 0.168, 0.481], ["P", "16b", 0.0833, 0.4991, -0.0003], ["P", "16b", 0.088, 0.3283, 0.4908]], "relaxed_in": "r²SCAN", "starting_structure": "a guess, made by putting other elements into another crystal's structure, and relaxing or resizing it with learned potentials"}, "ground_state": {"method": "r²SCAN", "program": "dft", "energy_above_hull_meV_per_atom": 25, "magnetic_order": "none"}, "notes_on_the_results": {"notes": ["The undoped crystal's own electrons and holes change the coefficient by 10 μV/K or more up to 10¹⁸ per cm³ at 900 K, and the second set's often at heavier doping and lower temperature too. Those values hang on the gap, and on giving electrons and holes the same relaxation time. r²SCAN usually makes a gap too narrow. HSE06 gives these bands a gap of 1.47 eV.", "The bands have a gap of 1.09 eV, against a gap of 1.09 eV without spin–orbit coupling.", "Within 0.3 eV of their bottom, the conduction bands have minima at the zone-boundary point k = (1, 0, 0) (one valley, shared by 2 bands) and at Γ (one valley, shared by 2 bands, 0.01 eV higher). Here k is in the reciprocal axes of the conventional cell. Valleys with a barrier of under 15 meV between them count as one. Where two bands cross, the interpolation can make the crossing look like a valley.", "The sums count the calculated bands' states within 1.2 eV of the band edges, with BoltzTraP2's limit on the Fermi function's argument (fd._FD_XMAX) set to 60. For the second set, our script finds the mean squared velocity at each energy in bins of 0.005 meV, on up to eight randomly shifted k-meshes.", "BoltzTraP2 interpolated the bands from 1,010 k-points that symmetry leaves distinct, and misses further points near the edges by about 1 meV. The crystal's lattice planes lie up to 8.2 Å apart, so each k-point near a band edge was put on a line of 16 across the zone, at right angles to those planes. As a check, the sums were repeated with lines of half as many, and with a Fourier series that is smoother from one line to the next, each time with other random shifts. That changes the given tables of Seebeck coefficients and conductivities by 4% or less, with a coefficient's size taken as at least 86 μV/K and at most 500. Any that it changes by over 5%, or doesn't give, is null, as is an axis's coefficient wherever its conductivity is. So is any mass or power factor that rests on one, or itself changes by over 10%, or whose best doping isn't settled.", "The undoped values hang on the gap, and the coefficient above all on the assumption that electrons and holes have the same relaxation time. At 600 K they hold only for a perfect crystal, since a real one's defects can outnumber so few carriers. At 300 K so few carriers cross the gap that they aren't given.", "The remaining notes are on the crystal's structure and ground state.", "At its size, the gap in r²SCAN is typically 20 to 40% too narrow, by our tests, and can be under half the real one."]}, "run_times": {"this_property": ["r²SCAN+SOC single point with band energies, 4 runs (14 atoms, 32 k-points): from 13 s (bands at 11 k-points) to 2.1 min (bands at 189 k-points) on 16 vCPUs (Intel Xeon), summing to 4.0 min.", "r²SCAN+SOC single point with band energies, 3 runs (14 atoms, 32 k-points, bands at 226 k-points): 3.9 to 4.9 min each on 16 vCPUs (Intel Xeon), summing to 13 min.", "BoltzTraP2, band interpolation and Boltzmann transport, 3 runs (14 atoms, 20 bands): from 32 s (1,010 irreducible k-points) to 55 s (759 irreducible k-points) on 4 vCPUs (AMD EPYC), summing to 2.3 min.", "BoltzTraP2, band interpolation and search for valleys (14 atoms, 20 bands, 338 irreducible k-points): 10 s on 4 vCPUs (AMD EPYC).", "Together these used 4.6 vCPU-hours."]}}